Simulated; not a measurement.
{"material": "amorphous SiO₂/largely crystalline HfO₂ with an oxide layer of 50% Ba and 50% Nb", "family": "dipole layers between amorphous silica and largely crystalline hafnia", "design": {"dopant": "Ba", "codopant": "Nb", "share": 50}, "added_cations_1e14_per_cm2": {"Ba": 3.63, "Nb": 3.63}, "method": "Learned potentials made this structure. NEP89 quenched the two films, and PET-MAD relaxed them, and then, with every mass set to 25 u, melted the middle of the stack at 5000 K, held it at 3200 K for 4.5 ps, cooled it to 1400 K in 9 ps and then to 100 K, and relaxed it. r²SCAN at 500 eV (PAW, Γ point, dipole correction) then relaxed it for up to 12 steps, towards 0.12 eV/Å. Atoms tagged 0 stayed where the potentials put them, and those tagged 2 moved as one body. The undoped stacks' and crystalline oxides' values were calculated beforehand in the DFT code, with the same PAW files. A threshold shift is the vacuum step of a blank, which is the same stack with a layer of HfO₂, less this stack's.", "check_against_measurements": "This method missed its check: for six elements, differences between mean shifts were 0.32 V off, where 0.25 was allowed and predicting no change gives 0.44. That supports a large change's direction, and not its size. The other quantities are unchecked. No measured shift was compared for Ba. No measured shift was compared for Nb.", "limits": "There is no silicon channel, gate metal or fixed charge, and the layer was put at the interface by hand. The potentials have no explicit long-range electrostatics. PET-MAD's energies favour large dipoles more than r²SCAN's do, so it probably exaggerates differences between layers. The slab's free faces can set its gap. The melt's height is fixed by an assumed volume for each oxide, which the added thickness mostly repeats.", "note": "This is one small glass. Its step scatters from glass to glass by 0.6 to 1.2 V, depending on the layer, so only the mean of many is a prediction. A state's shares are as the DFT code divides it among the atoms, and another division would give other shares.", "zero_of_the_shifts": "The blank only adds HfO₂ to HfO₂, which should shift nothing, yet its vacuum step lies 0.26 ± 0.05 V from that of the stack with no layer, for an unknown cause. So the zero of these shifts is unsure by about that much, and those from the blank were mostly more negative than the measured ones.", "threshold_shift_of_all_cells_V": {"mean": -0.804, "standard_error": 0.074, "cells": 128, "mean_from_the_stack_with_no_layer": -0.539}, "r2SCAN": {"vacuum_step_hafnia_less_silica_eV": -0.14, "slab_gap_eV": 2.631, "highest_filled_state_shares": {"O": 0.95, "Si": 0.0, "Hf": 0.04, "Nb": 0.0, "Ba": 0.0}, "lowest_empty_state_shares": {"O": 0.31, "Si": 0.01, "Hf": 0.01, "Nb": 0.66, "Ba": 0.0}, "threshold_shift_V": -0.95, "largest_force_left_eV_per_angstrom": 0.071, "dopants": {"Ba": {"effective_coordination_number": 5.54, "oxygen_bond_angstrom": 2.701, "share_of_its_oxygens_on_Si": 0.22, "share_of_its_oxygens_on_Hf": 0.57}, "Nb": {"effective_coordination_number": 4.45, "oxygen_bond_angstrom": 1.905, "share_of_its_oxygens_on_Si": 0.12, "share_of_its_oxygens_on_Hf": 0.59}}, "Si_O_Si_bridges": 46, "oxygens_on_one_Si": 4, "O_O_bonds": 0}, "structure_from_the_learned_potentials": {"cell_angstrom": [10.5, 10.5, 30.0], "elements": "O O O Si O O Si Si O O O O O O Si O O Si Si O O O Si O O Si Si Si Si O O O Si Si O O O O O O O O O Si O Si O O O O O O Si Si Si O Si O Si O Si O O Si O Si Si O O O O O O O Hf Hf O O O Hf O O O Hf O Hf Hf O O O O Hf O Hf O O Hf O Hf O Hf O O Hf O Hf O O O O O O Hf O O O O Hf Hf Hf O O O O O Hf O Hf O O O Hf Hf Hf O O Hf O Hf O O O O O O O O Nb O Ba O O Nb O O Ba Ba Nb O O O Ba Nb O O O", "tags": "0101010001001100011110011111000000101000011100110011001110000000111100112121111221111222211111112111122221221222211122112221111212112112212211211111111111111111111111", "positions_angstrom": [[1.491, 1.993, 8.847], [2.352, 3.897, 10.483], [9.067, 2.102, 5.341], [4.631, 9.4, 11.704], [9.126, 8.83, 7.499], [2.947, 7.126, 14.779], [10.117, 4.784, 8.223], [3.852, 3.66, 6.51], [1.049, 8.034, 7.566], [4.79, 8.776, 10.212], [8.272, 7.332, 5.498], [5.706, 0.946, 8.068], [7.422, 2.171, 9.796], [0.221, 10.194, 8.852], [5.2, 6.271, 7.125], [8.322, 10.027, 5.304], [3.523, 3.583, 8.07], [0.748, 0.871, 9.77], [1.967, 3.593, 12.034], [0.505, 4.262, 12.302], [8.719, 8.831, 11.813], [2.605, 4.09, 5.598], [10.39, 8.672, 8.501], [1.614, 0.066, 10.892], [9.284, 6.223, 11.786], [8.554, 2.075, 10.997], [7.558, 9.92, 11.474], [9.756, 4.715, 11.394], [1.323, 4.971, 5.972], [8.034, 4.657, 5.695], [4.728, 7.453, 6.119], [4.507, 6.543, 8.572], [7.152, 0.854, 8.819], [3.943, 8.838, 6.415], [2.529, 7.545, 10.092], [4.949, 4.838, 6.42], [10.085, 4.704, 9.816], [9.481, 3.463, 7.519], [6.614, 1.457, 5.622], [8.233, 0.871, 7.6], [0.058, 4.29, 5.233], [7.36, 10.102, 9.851], [1.752, 2.033, 12.424], [3.845, 7.908, 9.217], [1.112, 4.947, 7.6], [1.286, 8.006, 5.953], [9.998, 1.658, 10.465], [4.063, 2.091, 10.094], [4.82, 10.1, 5.988], [6.773, 6.34, 7.386], [8.554, 3.59, 11.625], [10.028, 7.773, 9.78], [9.26, 3.594, 5.902], [5.319, 1.043, 6.478], [2.876, 2.792, 9.333], [3.534, 8.378, 12.416], [2.316, 0.525, 12.298], [9.29, 6.03, 7.584], [9.034, 8.709, 5.874], [0.013, 8.662, 5.225], [8.076, 6.075, 6.502], [2.578, 8.879, 5.564], [1.52, 6.485, 5.476], [8.101, 0.973, 5.977], [6.179, 9.475, 12.205], [2.304, 7.51, 11.701], [9.817, 7.718, 11.373], [0.776, 7.98, 12.059], [3.565, 8.89, 7.994], [4.25, 2.17, 6.082], [3.938, 0.318, 12.052], [7.996, 0.92, 12.008], [6.939, 5.405, 24.069], [9.567, 10.094, 16.368], [4.227, 5.642, 24.169], [4.611, 8.946, 20.361], [1.394, 1.327, 18.269], [7.714, 5.238, 18.831], [8.816, 5.09, 16.283], [4.344, 1.739, 24.208], [8.251, 0.29, 24.211], [0.686, 10.348, 20.53], [4.834, 3.514, 20.654], [9.631, 8.923, 20.458], [7.938, 8.109, 17.191], [7.009, 7.332, 23.382], [1.445, 3.598, 22.599], [5.306, 7.355, 24.602], [0.025, 3.522, 24.188], [2.794, 1.254, 20.809], [4.257, 0.095, 15.323], [4.603, 1.664, 19.826], [0.218, 8.483, 18.685], [1.118, 2.092, 20.03], [8.321, 1.312, 21.795], [1.846, 9.74, 16.574], [9.602, 9.112, 24.004], [2.037, 3.779, 20.664], [1.462, 6.764, 19.33], [4.401, 1.784, 17.66], [8.226, 2.136, 19.875], [8.068, 8.09, 24.775], [8.354, 6.215, 22.238], [9.218, 5.142, 23.762], [5.734, 1.989, 22.775], [1.738, 9.857, 18.615], [2.758, 2.148, 23.126], [4.938, 5.429, 22.354], [5.432, 6.085, 17.386], [2.373, 5.054, 23.606], [3.022, 0.031, 24.368], [8.526, 9.046, 22.293], [6.429, 3.91, 22.62], [8.256, 7.496, 19.941], [2.514, 6.045, 12.272], [3.196, 5.562, 18.631], [10.301, 6.802, 24.248], [4.217, 8.969, 23.838], [6.77, 7.062, 18.579], [4.976, 10.317, 17.216], [4.675, 3.689, 24.683], [5.535, 0.05, 24.328], [8.062, 3.329, 23.667], [2.78, 8.294, 19.491], [2.487, 6.323, 21.188], [8.991, 5.511, 20.42], [6.801, 0.423, 16.663], [9.429, 1.834, 23.545], [9.914, 3.32, 19.781], [0.25, 0.384, 24.156], [5.99, 9.045, 18.65], [4.019, 5.289, 20.447], [6.871, 0.149, 22.702], [2.936, 9.204, 15.082], [10.471, 5.012, 22.14], [2.92, 7.382, 24.064], [1.731, 0.252, 22.635], [5.271, 6.939, 20.106], [1.337, 6.86, 22.857], [5.842, 8.803, 22.435], [0.392, 1.891, 22.051], [7.688, 3.898, 21.079], [0.879, 8.828, 22.971], [3.352, 9.353, 22.039], [10.339, 5.641, 18.802], [5.314, 5.731, 13.145], [8.671, 0.029, 19.294], [3.695, 5.588, 13.824], [6.465, 2.131, 19.162], [5.405, 3.88, 11.024], [8.647, 2.548, 17.744], [4.187, 8.329, 16.635], [8.202, 9.979, 17.464], [0.168, 7.251, 20.972], [5.609, 0.223, 20.859], [10.124, 7.44, 16.055], [6.335, 3.538, 16.998], [9.68, 4.152, 17.579], [1.811, 6.91, 17.216], [3.793, 4.879, 15.637], [3.214, 3.84, 13.069], [2.316, 2.125, 15.964], [3.618, 6.475, 16.849], [3.823, 10.311, 18.946], [1.909, 10.258, 13.644], [0.761, 3.809, 16.799]]}, "structure_after_r2SCAN": {"cell_angstrom": [10.5, 10.5, 30.0], "elements": "O O O Si O O Si Si O O O O O O Si O O Si Si O O O Si O O Si Si Si Si O O O Si Si O O O O O O O O O Si O Si O O O O O O Si Si Si O Si O Si O Si O O Si O Si Si O O O O O O O Hf Hf O O O Hf O O O Hf O Hf Hf O O O O Hf O Hf O O Hf O Hf O Hf O O Hf O Hf O O O O O O Hf O O O O Hf Hf Hf O O O O O Hf O Hf O O O Hf Hf Hf O O Hf O Hf O O O O O O O O Nb O Ba O O Nb O O Ba Ba Nb O O O Ba Nb O O O", "tags": "0101010001001100011110011111000000101000011100110011001110000000111100112121111221111222211111112111122221221222211122112221111212112112212211211111111111111111111111", "positions_angstrom": [[1.491, 1.993, 8.847], [2.382, 3.878, 10.55], [9.067, 2.102, 5.341], [4.637, 9.408, 11.647], [9.126, 8.83, 7.499], [3.574, 7.437, 14.671], [10.117, 4.784, 8.223], [3.852, 3.66, 6.51], [1.049, 8.034, 7.566], [4.817, 8.795, 10.159], [8.272, 7.332, 5.498], [5.706, 0.946, 8.068], [7.435, 2.159, 9.784], [0.226, 10.19, 8.856], [5.2, 6.271, 7.125], [8.322, 10.027, 5.304], [3.523, 3.583, 8.07], [0.765, 0.872, 9.767], [1.967, 3.634, 12.105], [0.484, 4.268, 12.311], [8.739, 8.855, 11.804], [2.605, 4.09, 5.598], [10.39, 8.672, 8.501], [1.634, 0.072, 10.888], [9.279, 6.232, 11.772], [8.569, 2.085, 10.973], [7.572, 9.924, 11.458], [9.74, 4.719, 11.398], [1.323, 4.971, 5.972], [8.034, 4.657, 5.695], [4.728, 7.453, 6.119], [4.507, 6.543, 8.572], [7.152, 0.854, 8.819], [3.943, 8.838, 6.415], [2.54, 7.494, 10.086], [4.949, 4.838, 6.42], [10.081, 4.7, 9.815], [9.481, 3.463, 7.519], [6.614, 1.457, 5.622], [8.233, 0.871, 7.6], [0.058, 4.29, 5.233], [7.372, 10.094, 9.837], [1.828, 2.04, 12.436], [3.848, 7.892, 9.212], [1.112, 4.947, 7.6], [1.286, 8.006, 5.953], [10.011, 1.633, 10.484], [4.04, 2.01, 10.068], [4.82, 10.1, 5.988], [6.773, 6.34, 7.386], [8.568, 3.575, 11.635], [10.009, 7.768, 9.764], [9.26, 3.594, 5.902], [5.319, 1.043, 6.478], [2.893, 2.819, 9.358], [3.539, 8.411, 12.301], [2.314, 0.509, 12.305], [9.29, 6.03, 7.584], [9.034, 8.709, 5.874], [0.013, 8.662, 5.225], [8.076, 6.075, 6.502], [2.578, 8.879, 5.564], [1.52, 6.485, 5.476], [8.101, 0.973, 5.977], [6.179, 9.503, 12.174], [2.31, 7.504, 11.7], [9.82, 7.718, 11.359], [0.776, 7.982, 12.028], [3.565, 8.89, 7.994], [4.25, 2.17, 6.082], [3.967, 0.343, 12.048], [7.953, 0.946, 11.991], [7.159, 6.069, 23.926], [9.72, 10.685, 16.246], [4.447, 6.306, 24.026], [4.859, 9.584, 20.241], [1.541, 2.001, 18.168], [7.972, 5.876, 18.671], [8.994, 5.659, 16.114], [4.563, 2.403, 24.065], [8.471, 0.954, 24.068], [0.849, 11.005, 20.444], [5.017, 4.137, 20.524], [9.821, 9.574, 20.322], [8.099, 8.697, 17.03], [7.228, 7.996, 23.239], [1.665, 4.262, 22.457], [5.525, 8.019, 24.459], [0.245, 4.186, 24.045], [2.969, 1.879, 20.59], [4.387, 0.478, 15.129], [4.832, 2.299, 19.657], [0.472, 9.157, 18.561], [1.305, 2.812, 19.904], [8.543, 1.975, 21.644], [2.158, 10.411, 16.613], [9.821, 9.776, 23.861], [2.281, 4.451, 20.512], [1.677, 7.456, 19.169], [4.621, 2.342, 17.454], [8.419, 2.802, 19.725], [8.287, 8.754, 24.632], [8.574, 6.879, 22.095], [9.437, 5.806, 23.62], [5.954, 2.653, 22.632], [1.981, 10.567, 18.645], [2.977, 2.812, 22.984], [5.157, 6.093, 22.211], [5.698, 6.575, 17.225], [2.593, 5.718, 23.463], [3.242, 0.695, 24.225], [8.746, 9.71, 22.15], [6.649, 4.574, 22.478], [8.465, 8.147, 19.775], [2.52, 6.099, 12.4], [3.362, 6.188, 18.502], [10.52, 7.466, 24.105], [4.436, 9.633, 23.695], [6.982, 7.661, 18.45], [5.163, 10.883, 17.059], [4.894, 4.353, 24.54], [5.755, 0.714, 24.186], [8.282, 3.993, 23.524], [3.006, 8.946, 19.422], [2.68, 6.968, 21.044], [9.236, 6.167, 20.283], [6.971, 1.012, 16.464], [9.648, 2.498, 23.402], [10.104, 4.024, 19.63], [0.469, 1.048, 24.013], [6.254, 9.702, 18.505], [4.201, 5.908, 20.341], [7.091, 0.813, 22.56], [3.117, 9.52, 15.204], [10.688, 5.662, 21.989], [3.14, 8.046, 23.921], [1.95, 0.916, 22.492], [5.468, 7.565, 19.93], [1.557, 7.524, 22.714], [6.062, 9.467, 22.292], [0.606, 2.572, 21.902], [7.897, 4.562, 20.925], [1.099, 9.492, 22.828], [3.581, 10.036, 21.891], [10.581, 6.316, 18.598], [5.445, 5.362, 13.178], [8.853, 0.656, 19.144], [3.85, 5.688, 13.861], [6.667, 2.832, 18.993], [5.324, 2.82, 11.947], [8.885, 3.153, 17.617], [4.475, 8.813, 16.621], [8.347, 10.574, 17.337], [0.371, 7.891, 20.806], [5.84, 0.894, 20.711], [10.266, 8.024, 15.982], [6.594, 4.077, 16.75], [9.893, 4.778, 17.432], [2.118, 7.631, 16.943], [3.903, 5.126, 15.685], [3.109, 3.9, 13.248], [2.417, 2.582, 15.878], [3.892, 6.91, 16.741], [4.082, 10.933, 18.825], [1.938, 10.197, 13.62], [0.958, 4.45, 16.616]]}, "run_times": ["melt and quench of 2 cells with the learned potential PET-MAD, 64 runs (166 atoms): 2,887 to 5,037 s each on 4 vCPUs (AMD EPYC, Intel Xeon).", "r²SCAN relaxation, 128 runs (166 atoms): 111 to 1,310 s each on 16 vCPUs (AMD EPYC, Intel Xeon).", "HSE06 single point, 4 runs (166 atoms): 377 to 458 s each on 16 vCPUs (AMD EPYC)."]}